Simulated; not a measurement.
{"title": "On Co(0001) with an adatom, one Co atom takes 2 Cl and then 2 CO", "sort": "ligands on a metal's adatom", "process": "A model of a step in thermal atomic layer etching. Materials and reagents are varied systematically, so this pair needn't be a known or workable etch.", "surface": "Co(0001) with an adatom. The reacting atom is the added Co. It starts with 3 Co as neighbours.", "notation": "Each energy is that of its equation's right side less the left, so it's negative where energy is released. What isn't in square brackets is a gas.", "series": [{"series": "On metals with an adatom, a metal atom takes 2 Cl and then 2 CO", "what_changes": "the surface", "here": "Co(0001) with an adatom"}, {"series": "On Co(0001) with an adatom, one Co atom takes 2 Cl and then 2 of a neutral base", "what_changes": "the ligand", "here": "CO"}, {"series": "On Co(0001) with an adatom, one Co atom takes 2 Cl and then one CO after another", "what_changes": "their number", "here": 2}], "method": {"slab": "The slab was cut from the crystal at r²SCAN+rVV10's lattice, with 3 atomic layers, of which the lowest is held at the bulk's places. One further atom sits where the crystal would go on. For this record DFT relaxed all but the 25 held atoms of the slab's 76 (Co₇₆), in a periodic cell of 12.32 by 12.32 Å at 60° (1.31 nm²) that is 25 Å high.", "dft": "Plane-wave PAW DFT in our DFT code, with a cutoff of 570 eV (around which the plane waves fade out), a 3×3 mesh of k-points centred on Γ, Gaussian smearing of 0.1 eV and a dipole correction. Each gas is one molecule in a box, at the same cutoff. Structures were converged on r²SCAN+rVV10's own forces, to 0.03 eV/Å unless a doubt says otherwise, by our optimiser, in which a learned potential only chooses the next point. Each energy is then a single point with a search for lower electronic states, magnetic ones included. That search keeps the metal's magnetic order.", "search": "Each changed surface was searched with the potential PET-MAD-S 1.6, learned from r²SCAN without spin, with D3(BJ) added, in 144 relaxations from random starts, short hot dynamics and ligands placed anew. The lowest forms were then annealed and ranked again by a second learned potential, for further starts. Only forms in which every ligand is whole and bonded to the reacting atom, and no other metal atom has moved by over 1.6 Å, were counted. Each ligand also had to be no more than 0.3 Å further from the adatom than from the terrace. Molecules' shapes and spins were searched with the learned potential OrbMol-v2. DFT relaxed the lowest one or few of each, and its own lowest is given. A lower form may exist.", "crystal": "The bulk crystal is Co in the space group P6_3/mmc, relaxed in r²SCAN+rVV10, with a 22×22×12 mesh of k-points."}, "known_errors": ["This sort of step hasn't been checked against measurements on surfaces.", "A search with twice the effort and another seed led DFT to a form of one of the changed surfaces over 0.1 eV lower in 11 of 46 repeated cases (by up to 1.33 eV). Those repeats were made without any deeper search. On halides, slabs with 1.5 to 2.1 times the atoms changed 12 cases' energies by 0.076 eV on average (2.1% of their mean size), and by at most 0.22. VASP, on the same structures and where it found the same total moments, changed 26 cases' energies by 0.035 eV on average (1.3% of their mean size), and by at most 0.18. A finer k-mesh changed 24 cases' energies by 0.007 eV on average (0.2% of their mean size), and by at most 0.08.", "Molecules and crystals passed our check of the changes between like cases, against measured or tabulated enthalpies, which include the vibrations that these energies lack. r²SCAN+rVV10's mean errors, with their shares of the enthalpies' mean size, were 0.17 eV (5%) for 19 sublimations of halides, 0.10 eV (9%) for 13 gaseous dimers and adducts, 0.31 eV (33%) for 9 gas reactions that each exchange two to four F for Cl (half of it from InF₃ alone) and 0.33 eV (35%) for 4 reactions that form gaseous acetylacetonates. In the first two groups its values mostly lie above the enthalpies. On r²SCAN+rVV10's structures the four shares were 4, 8, 50 and 52% in HSE06-D3(BJ); 11, 10, 39 and 46% in rev-vdW-DF2; 43, 42, 41 and 53% in RPBE; 4, 5, 35 and 24% in ωB97M-V.", "No carbonyl was checked against measurements, and these methods may all bind CO far too strongly. The hybrids bind two CO to gaseous CoCl₂, NiCl₂ and CuCl 24 to 59% more weakly than r²SCAN+rVV10 does.", "Energies are electronic ones, extrapolated to no smearing, with no zero-point, thermal or entropy terms and no spin–orbit coupling. They hold for this slab and coverage, and the slab's size wasn't varied for this case.", "These are differences between minima. No barrier was calculated, nor any decomposition of the ligands, and each gas is the one written molecule, though some would condense or form larger ones."], "values": [{"quantity": "energy to take up the last ligand", "definition": "[the surface with 2 Cl and 1 CO on its Co atom] + CO → [the surface with 2 Cl and 2 CO on its Co atom]", "eV": {"r²SCAN+rVV10": -1.43, "rev-vdW-DF2": -1.34, "RPBE": -0.87}}, {"quantity": "energy for the atom to leave with its ligands", "definition": "[the surface with 2 Cl and 2 CO on its Co atom] → [the surface without its Co atom] + CoCl₂(CO)₂", "eV": {"r²SCAN+rVV10": 4.52, "rev-vdW-DF2": 3.82, "RPBE": 1.98}, "agreement": "The 2 methods with dispersion agree on the sign, and span 0.70 eV, or 15% of r²SCAN+rVV10's value. RPBE, without dispersion, has the same sign as r²SCAN+rVV10."}, {"quantity": "energy of the whole removal from this site", "definition": "[the starting surface] + 2 HCl + 2 CO → [the surface without its Co atom] + CoCl₂(CO)₂ + H₂", "eV": {"r²SCAN+rVV10": -1.9, "rev-vdW-DF2": -1.91, "RPBE": -1.6}, "agreement": "The 2 methods with dispersion agree on the sign, and span 0.01 eV, or 1% of r²SCAN+rVV10's value. RPBE, without dispersion, has the same sign as r²SCAN+rVV10."}, {"quantity": "energy of the whole removal from the bulk crystal", "definition": "[one Co atom's share of the bulk crystal] + 2 HCl + 2 CO → CoCl₂(CO)₂ + H₂", "eV": {"r²SCAN+rVV10": -1.05, "rev-vdW-DF2": -0.84, "RPBE": -0.75}, "agreement": "The 2 methods with dispersion agree on the sign, and span 0.21 eV, or 20% of r²SCAN+rVV10's value. RPBE, without dispersion, has the same sign as r²SCAN+rVV10."}], "notes": ["In the search for the surface with 2 Cl and 1 CO on its Co atom, the learned potential met a form 0.21 eV below its own lowest, in which a ligand was no longer bonded to the reacting atom, and which DFT didn't calculate. That form was passed over, so the state may be metastable.", "In the search for the surface with 2 Cl and 2 CO on its Co atom, the learned potential met a form 1.19 eV below its own lowest, in which a ligand was no longer bonded to the reacting atom, and which DFT didn't calculate (DFT met a form 0.21 eV lower in which a ligand was no longer bonded to the reacting atom). That form was passed over, so the state may be metastable.", "For CoCl₂(CO)₂, a form whose total moment is 2 μB larger lies only 0.12 eV higher in r²SCAN+rVV10. The other methods didn't calculate it."], "states": {"about": "All of these are r²SCAN+rVV10's, unless a key names another method. An atom's number is its place in the cell, and a bonded neighbour is any atom within about 1.3 times the sum of the covalent radii. Atoms' moments are Hirshfeld's. Where a molecule has no bound empty level, its LUMO is a state of its box. A d band's centre is taken from 10 eV below the Fermi level to 5 eV above. The dipole is the whole cell's, and is positive where its positive end is on top. Numbers differ from state to state. Positions are those of the reacting atom, its ligands and their bonded neighbours, or of the atoms around a vacancy, with the vacuum along +z.", "each": [{"state": "the starting surface", "formula": "Co₇₆", "bonded_neighbours_Å": {"Co76": "Co69 2.24, Co68 2.25, Co64 2.25"}, "bonds_that_tie_it_to_the_surface_Å": {"Co76": [2.24, 2.25, 2.25]}, "bader_charges_e": {"Co76": 0.11}, "moments_muB": {"cell": 134.24, "Co76": 2.3}, "work_function_eV": 4.73, "d_band_centres_from_the_fermi_level_eV": {"Co76": -2.08}, "cell's_moment_by_method_muB": {"r²SCAN+rVV10": 134.2, "rev-vdW-DF2": 128.9, "RPBE": 128.9}, "dipole_e_Å": 0.25, "positions_Å": "Co64 9.86 4.18 9.93; Co68 8.59 6.41 9.95; Co69 11.16 6.42 9.93; Co76 9.89 5.67 11.62"}, {"state": "the surface with 2 Cl and 1 CO on its Co atom", "formula": "Co₇₆COCl₂", "other_starts_relaxed_by_dft_lie_higher_by_eV": [0.04, 0.05], "bonded_neighbours_Å": {"Co76": "C79 1.98, Co69 2.25, Co64 2.35, Co68 2.56, Co65 2.78, Cl78 2.38, Cl77 2.45"}, "bonds_that_tie_it_to_the_surface_Å": {"Co76": [2.25, 2.35, 2.56, 2.78]}, "ligands'_bonds_to_metal_atoms_Å": ["Cl: Cl77–Co70 2.38, Cl77–Co74 2.42, Cl77–Co76 2.45", "Cl: Cl78–Co68 2.36, Cl78–Co73 2.47, Cl78–Co76 2.38", "CO: C79–Co60 2.30, C79–Co64 1.96, C79–Co65 2.01, C79–Co76 1.98"], "rise_from_its_starting_place_Å": 0.08, "bader_charges_e": {"Co76": 0.58, "Cl77": -0.57, "Cl78": -0.58, "C79": 0.45, "sum over the ligands": -1.82}, "moments_muB": {"cell": 132.3, "Co76": 1.81, "Cl77": 0.08, "Cl78": 0.07, "C79": -0.11}, "work_function_eV": 5.05, "d_band_centres_from_the_fermi_level_eV": {"Co76": -1.7}, "dipole_e_Å": 0.01}, {"state": "the surface with 2 Cl and 2 CO on its Co atom", "formula": "Co₇₆C₂O₂Cl₂", "other_starts_relaxed_by_dft_lie_higher_by_eV": [0.02], "bonded_neighbours_Å": {"Co76": "C80 1.80, C78 1.89, Co69 2.42, Co65 2.42, Co70 2.71, Cl77 2.52, Cl82 2.60"}, "bonds_that_tie_it_to_the_surface_Å": {"Co76": [2.42, 2.42, 2.71]}, "ligands'_bonds_to_metal_atoms_Å": ["Cl: Cl77–Co68 2.37, Cl77–Co69 2.48, Cl77–Co73 2.38, Cl77–Co76 2.52", "CO: C78–Co60 2.20, C78–Co64 2.08, C78–Co65 1.93, C78–Co76 1.89", "CO: C80–Co76 1.80", "Cl: Cl82–Co70 2.32, Cl82–Co74 2.38, Cl82–Co75 2.63, Cl82–Co76 2.60"], "rise_from_its_starting_place_Å": 0.28, "bader_charges_e": {"Co76": 0.62, "Cl77": -0.56, "C78": 0.41, "C80": 1.01, "Cl82": -0.57, "sum over the ligands": -2.03}, "moments_muB": {"cell": 131.53, "Co76": 1.29, "Cl77": 0.09, "C78": -0.15, "C80": -0.02, "Cl82": 0.08}, "work_function_eV": 5.1, "d_band_centres_from_the_fermi_level_eV": {"Co76": -1.59}, "cell's_moment_by_method_muB": {"r²SCAN+rVV10": 131.5, "rev-vdW-DF2": 127.2, "RPBE": 127.9}, "dipole_e_Å": -0.03, "positions_Å": "Co60 11.09 2.06 10.01; Co64 9.92 4.29 10.05; Co65 12.37 4.24 9.92; Co68 8.54 6.43 10.01; Co69 10.98 6.46 9.82; Co70 13.52 6.32 10.02; Co73 9.84 8.58 10.03; Co74 12.32 8.59 9.97; Co75 14.79 8.53 10.00; Co76 11.74 5.50 11.90; Cl77 9.80 7.10 11.90; C78 11.34 3.70 11.46; O79 11.21 2.64 12.06; C80 11.81 5.18 13.68; O81 11.86 4.92 14.78; Cl82 13.25 7.62 11.93"}, {"state": "CO", "formula": "CO", "bader_charges_e": {"C1": 1.21}}, {"state": "the surface without its Co atom", "formula": "Co₇₅", "moments_muB": {"cell": 129.37}, "work_function_eV": 5.03, "dipole_e_Å": -0.01}, {"state": "CoCl₂(CO)₂", "formula": "CoC₂O₂Cl₂", "other_starts_relaxed_by_dft_lie_higher_by_eV": [0.12], "bonded_neighbours_Å": {"Co1": "C6 1.81, C4 1.81, Cl2 2.15, Cl3 2.15"}, "bader_charges_e": {"Co1": 0.99, "Cl2": -0.49, "Cl3": -0.49, "C4": 1.14, "C6": 1.14}, "moments_muB": {"molecule": 1.0, "Co1": 0.97}, "homo_lumo_gap_eV": {"r²SCAN+rVV10": 2.17}, "positions_Å": "Co1 9.00 8.51 8.00; Cl2 9.25 6.38 8.16; Cl3 8.75 10.63 7.87; C4 7.22 8.28 7.74; O5 6.11 8.14 7.57; C6 10.78 8.73 8.27; O7 11.89 8.87 8.44"}, {"state": "HCl", "formula": "HCl", "bonded_neighbours_Å": {"H1": "Cl2 1.28"}, "bader_charges_e": {"H1": 0.29, "Cl2": -0.29}}, {"state": "H₂", "formula": "H₂", "bonded_neighbours_Å": {"H1": "H2 0.74"}, "bader_charges_e": {"H1": 0.0, "H2": 0.0}}]}, "run_times": ["r²SCAN+rVV10 relaxation in our DFT code, with the learned potential PET-OMat choosing the steps, 2 runs (75 to 76 atoms): 1,879 to 3,106 s each on 32 vCPUs (AMD EPYC, Intel Xeon).", "r²SCAN+rVV10 single point in our DFT code, with a search for lower electronic states, 8 runs (75 to 82 atoms): 504 to 2,225 s each on 32 vCPUs (AMD EPYC, Intel Xeon).", "rev-vdW-DF2 single point in our DFT code, with a search for lower electronic states, 4 runs (75 to 82 atoms): 205 to 537 s each on 32 vCPUs (AMD EPYC, Intel Xeon).", "RPBE single point in our DFT code, with a search for lower electronic states, 4 runs (75 to 82 atoms): 261 to 727 s each on 32 vCPUs (AMD EPYC, Intel Xeon).", "search for low forms with the learned potential PET-MAD and D3(BJ), 5 runs (75 to 82 atoms): 700 to 1,083 s each on 16 vCPUs (AMD EPYC, Intel Xeon).", "r²SCAN+rVV10 relaxation in our DFT code, with the learned potential PET-MAD choosing the steps, 6 runs (80 to 82 atoms): 1,458 to 3,350 s each on 32 vCPUs (AMD EPYC, Intel Xeon).", "anneals by molecular dynamics, and relaxations with a learned potential, and not DFT, 3 runs (75 to 82 atoms): 38 to 112 s each on one shared H100.", "search for a molecule's low forms with the learned potential OrbMol-v2, 4 runs (2 to 7 atoms): 7 to 21 s each on 8 vCPUs (AMD EPYC, Intel Xeon).", "r²SCAN+rVV10 relaxation of a molecule in our DFT code, with the learned potential OrbMol-v2 choosing the steps, 5 runs (2 to 7 atoms): 10 to 105 s each on 16 vCPUs (AMD EPYC).", "r²SCAN+rVV10 single point of a molecule in our DFT code, with a search for lower electronic states, 3 runs (2 atoms): 36 to 37 s each on 8 vCPUs (AMD EPYC).", "rev-vdW-DF2 single point of a molecule in our DFT code, with a search for lower electronic states, 3 runs (2 atoms): 16 to 21 s each on 8 vCPUs (AMD EPYC).", "RPBE single point of a molecule in our DFT code, with a search for lower electronic states, 3 runs (2 atoms): 8 to 11 s each on 8 vCPUs (AMD EPYC).", "r²SCAN+rVV10 single point of a molecule in our DFT code, with a search for lower electronic states, 2 runs (7 atoms): 54 to 56 s each on 16 vCPUs (AMD EPYC).", "rev-vdW-DF2 single point of a molecule in our DFT code, with a search for lower electronic states (7 atoms): 35 s on 16 vCPUs (AMD EPYC).", "RPBE single point of a molecule in our DFT code, with a search for lower electronic states (7 atoms): 21 s on 16 vCPUs (AMD EPYC).", "r²SCAN+rVV10 single point of the bulk crystal in our DFT code, with a search for lower electronic states (2 atoms): 6 s on 16 vCPUs (AMD EPYC).", "rev-vdW-DF2 single point of the bulk crystal in our DFT code, with a search for lower electronic states (2 atoms): 6 s on 16 vCPUs (AMD EPYC).", "RPBE single point of the bulk crystal in our DFT code, with a search for lower electronic states (2 atoms): 4 s on 16 vCPUs (AMD EPYC)."]}